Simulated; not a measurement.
{"formula": "C19H14Cl2N2O", "space_group": "P-1", "property": "relaxed structure and formation energy", "method": {"name": "r²SCAN+rVV10", "program": "dft", "known_error": "On molecular and organic crystals with hydrogen in our tests, none with a Hubbard U, it put 14 formation energies 0.1 eV per atom below their measured enthalpies, and made volumes 5% too small, on average. Its competing phases and elements may have used any of our builds. Put on one zero, their energies agreed within 0.13 meV per atom in nine of ten, but about one magnetic run in fifty ended in another state."}, "notes": ["The hull is built from a list of measured and predicted phases of these elements, in the same method. Most of those were relaxed by a learned potential and then loosely by DFT, which in a few left the potential's cell as it was.", "The formation energy leaves out zero-point energy, which matters with so much hydrogen, and in our tests those of compounds rich in N–H bonds lay 0.06 to 0.19 eV per atom below their measured enthalpies.", "The cohesive energy is relative to free atoms, and not to free molecules.", "An organic compound can lie far above the hull and still keep, since its bonds change only over high barriers.", "The groups are judged by their atoms' distances, and leave out bonds to metals.", "A label such as C1 counts that element's sites, in the structure's order.", "The formation energy is relative to graphite, H₂ molecules, O₂ molecules, N₂ molecules and Cl₂ molecules.", "Our list of phases has no other structure of this formula, so none was compared."], "caution": "Some of these results are doubtful; see the notes after them.", "structure": {"cell": {"a": 8.81, "b": 9.039, "c": 11.282, "alpha": 64.97, "beta": 72.8, "gamma": 74.31}, "sites": [["C", "2i", 0.011, 0.2888, 0.1787], ["C", "2i", 0.001, 0.7326, 0.1446], ["C", "2i", 0.0596, 0.2654, 0.9635], ["C", "2i", 0.0504, 0.6984, 0.9273], ["C", "2i", 0.1125, 0.219, 0.746], ["C", "2i", 0.1202, 0.3299, 0.6137], ["C", "2i", 0.1743, 0.2473, 0.1773], ["C", "2i", 0.2011, 0.0592, 0.7727], ["C", "2i", 0.1971, 0.8224, 0.2768], ["C", "2i", 0.2119, 0.2801, 0.5098], ["C", "2i", 0.2255, 0.2246, 0.9627], ["C", "2i", 0.2406, 0.6994, 0.2225], ["C", "2i", 0.2802, 0.2156, 0.0686], ["C", "2i", 0.2924, 0.0092, 0.6683], ["C", "2i", 0.2909, 0.8317, 0.3515], ["C", "2i", 0.297, 0.1193, 0.5367], ["C", "2i", 0.3868, 0.5869, 0.2407], ["C", "2i", 0.4318, 0.7172, 0.3733], ["C", "2i", 0.479, 0.5973, 0.3181], ["H", "2i", 0.0528, 0.4544, 0.5931], ["H", "2i", 0.0903, 0.9143, 0.2572], ["H", "2i", 0.1949, 0.9726, 0.8754], ["H", "2i", 0.2183, 0.2382, 0.2605], ["H", "2i", 0.2185, 0.3668, 0.4074], ["H", "2i", 0.2182, 0.66, 1.0129], ["H", "2i", 0.2541, 0.9279, 0.3924], ["H", "2i", 0.3109, 0.1996, 0.8793], ["H", "2i", 0.3585, 0.8839, 0.6906], ["H", "2i", 0.3688, 0.0809, 0.455], ["H", "2i", 0.3816, 0.4733, 0.1195], ["H", "2i", 0.4104, 0.4904, 0.6667], ["H", "2i", 0.5064, 0.7223, 0.4321], ["H", "2i", 0.4454, 0.5817, 0.825], ["O", "2i", 0.2079, 0.6556, 0.9237], ["N", "2i", 0.1562, 0.6892, 0.1395], ["N", "2i", 0.4348, 0.4619, 0.1914], ["Cl", "2i", 0.1208, 0.6788, 0.6837], ["Cl", "2i", 0.4838, 0.157, 0.0715]], "relaxed_in": "r²SCAN+rVV10", "before_relaxation": {"source": "a measured one from the Crystallography Open Database", "space_group": "P-1", "cell": {"a": 8.983, "b": 9.419, "c": 11.361, "alpha": 66.61, "beta": 72.87, "gamma": 72.38}, "sites": [["C", "2i", 0.005, 0.2903, 0.1773], ["C", "2i", 0.0084, 0.738, 0.1407], ["C", "2i", 0.0516, 0.2644, 0.9659], ["C", "2i", 0.0575, 0.7001, 0.9248], ["C", "2i", 0.106, 0.2164, 0.749], ["C", "2i", 0.1157, 0.3248, 0.6223], ["C", "2i", 0.1655, 0.2543, 0.173], ["C", "2i", 0.1951, 0.0627, 0.7694], ["C", "2i", 0.2012, 0.8318, 0.2666], ["C", "2i", 0.211, 0.2787, 0.5184], ["C", "2i", 0.2161, 0.2285, 0.963], ["C", "2i", 0.2427, 0.7074, 0.2199], ["C", "2i", 0.2703, 0.2227, 0.0651], ["C", "2i", 0.2883, 0.0178, 0.6644], ["C", "2i", 0.2907, 0.8402, 0.3434], ["C", "2i", 0.2949, 0.1239, 0.5397], ["C", "2i", 0.3814, 0.5902, 0.2449], ["C", "2i", 0.4244, 0.7225, 0.3704], ["C", "2i", 0.4686, 0.6012, 0.3227], ["H", "2i", 0.058, 0.4284, 0.6076], ["H", "2i", 0.112, 0.9111, 0.2461], ["H", "2i", 0.1917, 0.9901, 0.854], ["H", "2i", 0.2038, 0.2512, 0.2418], ["H", "2i", 0.2188, 0.3517, 0.4339], ["H", "2i", 0.2376, 0.706, 0.9599], ["H", "2i", 0.2613, 0.9231, 0.376], ["H", "2i", 0.2883, 0.2086, 0.8907], ["H", "2i", 0.3472, 0.9146, 0.6785], ["H", "2i", 0.3559, 0.092, 0.4692], ["H", "2i", 0.3726, 0.459, 0.1518], ["H", "2i", 0.4408, 0.4763, 0.6574], ["H", "2i", 0.4853, 0.7263, 0.4221], ["H", "2i", 0.4901, 0.607, 0.7802], ["O", "2i", 0.2144, 0.6622, 0.917], ["N", "2i", 0.1616, 0.6981, 0.1334], ["N", "2i", 0.4269, 0.4652, 0.1999], ["Cl", "2i", 0.1256, 0.6748, 0.6859], ["Cl", "2i", 0.4734, 0.1717, 0.0639]]}}, "values": {"formation_energy_eV_per_atom": -0.066, "energy_above_hull_meV_per_atom": 275, "cohesive_energy_eV_per_atom": 5.18, "band_gap_eV": 1.89, "gap_is_direct": false, "least_direct_gap_eV": 1.92, "density_g_per_cm3": 1.55, "volume_Å3_per_atom": 10.09, "magnetic_order": "none", "covalent_groups_of_non_metals_per_formula_unit": {"C19H14Cl2N2O": 1}, "dimensions_of_bonding": 0, "is_polar": false, "nearest_neighbours_Å": {"H–N": 1.01, "H–O": 1.06, "C–H": 1.08, "C–N": 1.31, "C–O": 1.33, "C–C": 1.38, "C–Cl": 1.73}, "neighbours": {"C1 and C13": "2 C at 1.38 to 1.40 Å (121 to 122° apart) and 1 Cl at 1.73 Å", "C2, C12 and C17": "1 N at 1.31 to 1.40 Å and 2 C at 1.40 to 1.48 Å", "C3 and C5": "3 C at 1.40 to 1.48 Å", "C4": "1 O at 1.33 Å and 2 C at 1.40 and 1.42 Å", "C6, C7, C8, C9, C10, C11, C14, C15, C16, C18 and C19": "1 H at 1.08 Å and 2 C at 1.38 to 1.41 Å (C–C–C 119 to 121°)", "H1, H2, H3, H4, H5, H7, H8, H9, H10, H12 and H13": "1 C at 1.08 Å", "H6": "1 O at 1.06 Å, facing 1 N at 1.48 Å (O–H···N 155°)", "H11": "1 N at 1.01 Å, facing 1 O at 2.74 Å (N–H···O 152°, beyond van der Waals contact)", "H14": "1 N at 1.01 Å, facing 1 O at 2.14 Å (N–H···O 161°)", "O": "1 H at 1.06 Å and 1 C at 1.33 Å", "N1": "2 C at 1.31 and 1.40 Å (127° apart)", "N2": "2 H at 1.01 Å (113° apart) and 1 C at 1.38 Å", "Cl1 and Cl2": "1 C at 1.73 Å"}, "lowest_mixture_of_other_formulas": [{"formula": "C", "share_of_atoms": 0.474}, {"formula": "NH4Cl", "space_group": "P-43m", "share_of_atoms": 0.316, "formation_energy_eV_per_atom": -0.706, "structure_is_from": "the Materials Project"}, {"formula": "CH4", "space_group": "I-43m", "share_of_atoms": 0.132, "formation_energy_eV_per_atom": -0.258, "structure_is_from": "the Materials Project"}, {"formula": "H2O", "space_group": "R-3", "share_of_atoms": 0.079, "formation_energy_eV_per_atom": -1.067, "structure_is_from": "the Materials Project"}], "energy_above_that_mixture_meV_per_atom": 275}, "measured": ["Measured at an unlisted temperature: a = 8.983 Å, b = 9.419 Å, c = 11.361 Å, α = 66.61°, β = 72.87° and γ = 72.38° (Acta Crystallographica E, 2007; COD 2215527). The relaxed volume is 7.0% smaller. In the measured cell, the relaxed fractional coordinates put every atom but H within 0.16 Å of its measured place, and every H within 0.60 Å. A measured place of H is often rough, above all where it was found with X-rays, which hardly see H and put it too near the atom that it is bonded to."], "notes_on_the_results": {"notes": ["DFT reaches this structure both by itself and after a learned potential has taken the relaxation's first steps. No distortion of lower symmetry was looked for, except any that an order of spins or orbitals brings, so the crystal may be unstable against one.", "Its volume ends 7% smaller than in the measured structure from which it began. The calculation leaves out thermal and zero-point expansion.", "The strongest bonds, judged by their lengths, form separate C₁₉H₁₄ON₂Cl₂ groups, and the shortest contact between those is H–O at 2.14 Å. Between atoms other than H it is O–N at 3.11 Å.", "No moments survive from a start with parallel spins.", "The band gap is indirect, from the zone-boundary point k = (0, 0, 0.5) to the zone-boundary point k = (0, 0.5, 0). The least direct gap lies at the zone-boundary point k = (0, 0.5, 0). Here k is in the reciprocal axes of the conventional cell.", "In our tests on crystals of molecules, so narrow a gap in r²SCAN+rVV10 was typically 25 to 40% narrower than HSE06's, which may itself be too narrow."]}, "run_times": {"relaxation_and_ground_state": ["The learned potential PET-MAD, first guess at the structure, which DFT may not use (76 atoms): 40 s on 4 vCPUs (Intel Xeon).", "r²SCAN+rVV10 single point, 2 runs (76 atoms, 12 k-points, spin-polarised): 23 to 33 s each on 16 vCPUs (Intel Xeon).", "r²SCAN+rVV10 relaxation, 5 runs (76 atoms): from 19 s (12 k-points, 2 steps) to 69 s (60 k-points, 2 steps) on 16 vCPUs (Intel Xeon), summing to 3.9 min.", "r²SCAN+rVV10 single point with band energies, 3 runs (76 atoms, 12 k-points): from 28 s (bands at 30 k-points) to 58 s (bands at 70 k-points) on 16 vCPUs (Intel Xeon), summing to 2.2 min.", "Together these used 1.9 vCPU-hours."]}}